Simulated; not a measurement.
{"formula": "Ti3Rh5", "space_group": "Pbam", "property": "electric field gradients and quadrupole couplings", "method": {"name": "r²SCAN", "program": "dft", "known_error": "In our tests on 74 crystals, 83 quadrupole couplings of various elements lay typically 10% from the measured ones, and within 25% four times in five, though small ones can be far off."}, "notes": ["The gradients are for atoms at rest. Vzz is the tensor's principal value of largest size. A coupling is the size of eQVzz/h, for the isotope's tabulated quadrupole moment Q (Stone, IAEA, INDC(NDS)-0833, 2021). A site's number counts its element's sites in the structure's order."], "caution": "Some of these results are doubtful; see the notes after them.", "values": {"sites": {"Ti1": {"Vzz_1e21_V_per_m2": 2.02, "asymmetry": 0.52, "Vzz_axis": "towards a neighbouring Rh", "isotope": "49Ti", "quadrupole_coupling_size_MHz": 12.0, "highest_NQR_line_MHz": 2.51}, "Ti2": {"Vzz_1e21_V_per_m2": 1.0, "asymmetry": 0.85, "Vzz_axis": "at 54° to its shortest bond (to Rh)", "isotope": "49Ti", "quadrupole_coupling_size_MHz": 5.98, "highest_NQR_line_MHz": 1.18}, "Rh1": {"Vzz_1e21_V_per_m2": -5.24, "asymmetry": 0.64}, "Rh2": {"Vzz_1e21_V_per_m2": -6.95, "asymmetry": 0.06}, "Rh3": {"Vzz_1e21_V_per_m2": 2.67, "asymmetry": 0.91}}}, "structure": {"cell": {"a": 5.372, "b": 10.418, "c": 4.102}, "sites": [["Ti", "2a", 0, 0, 0], ["Ti", "4h", 0.1595, 0.3562, 0.5], ["Rh", "2c", 0, 0.5, 0], ["Rh", "4g", 0.1065, 0.7649, 0], ["Rh", "4h", 0.1863, 0.107, 0.5]], "relaxed_in": "r²SCAN", "starting_structure": "a measured one from the Crystallography Open Database"}, "ground_state": {"method": "r²SCAN", "program": "dft", "energy_above_hull_meV_per_atom": 0, "magnetic_order": "none"}, "notes_on_the_results": {"notes": ["At Rh1, Rh2 and Rh3, a coarser mesh of k-points may change the gradient by up to a quarter, or by 0.04 × 10²¹ V/m² where it is small.", "Where the asymmetry is near 1, Vzz's sign and axis say little.", "The remaining notes are on the crystal's structure and ground state.", "Learned potentials relaxed some other structures of this formula and put them higher, and DFT didn't calculate them, so one may still be lower."]}, "run_times": {"this_property": ["r²SCAN single point with electric field gradients, 2 runs (16 atoms): 15 s (378 k-points) and 35 s (768 k-points) on 16 vCPUs (AMD EPYC)."]}}